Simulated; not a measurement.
{"formula": "ScMgCo", "space_group": "Cmcm", "property": "plasma frequency and Fermi velocity", "method": {"name": "r²SCAN", "program": "The DFT code and BoltzTraP2 26.3.1", "known_error": "In our tests on 28 metals, its plasma frequencies missed the measured ones by 13% in the median and were mostly too high, most of all in the magnets Fe and FeSn, at 1.7 and 2.6 times the measured."}, "notes": ["BoltzTraP2 interpolated the bands from 797 irreducible k-points. The sums over the Fermi surface are at 300 K, without spin–orbit coupling. The plasma frequency is Drude's, unscreened. All electrons are taken to have one mean free path λ, which isn't calculated. Correlations that make electrons heavier are left out.", "These are the figures of the magnetic order that is given, and can change much with that order.", "The remaining notes are on the crystal's structure and ground state.", "r²SCAN puts the magnetic metals Cr, Fe and Co too low in energy beside many of their compounds, so one that has been made can seem unstable, most of all where that element is among its competing phases.", "r²SCAN can give a metal moments that are too large, or that the real one lacks, and can choose the wrong order."], "values": {"plasma_frequency_eV": 4.04, "rms_fermi_velocity_1e5_m_per_s": 4.59, "resistivity_times_mean_free_path_1e-16_ohm_m2": 15.6, "lowest_plasma_frequency_eV": 3.57, "highest_plasma_frequency_eV": 4.46, "resistivity_times_mean_free_path_along_best_axis_1e-16_ohm_m2": 13.7, "resistivity_times_mean_free_path_along_worst_axis_1e-16_ohm_m2": 19.8, "spin_polarisation_of_current_percent": 45}, "structure": {"cell": {"a": 3.425, "b": 18, "c": 3.673}, "sites": [["Sc", "4c", 0, 0.0852, 0.25], ["Mg", "4c", 0, 0.3016, 0.25], ["Co", "4c", 0, 0.4593, 0.25]], "relaxed_in": "r²SCAN", "starting_structure": "a calculated one from the Alexandria database"}, "ground_state": {"method": "r²SCAN", "program": "dft", "energy_above_hull_meV_per_atom": 71, "magnetic_order": "ferromagnetic"}, "notes_on_the_results": {"notes": ["The plasma frequency is 4.46 eV along c, 4.03 along a and 3.57 along b, with a root mean square of 4.04.", "The resistivity times λ is 13.7 × 10⁻¹⁶ Ω m² along c, 14.6 along a and 19.8 along b, with a harmonic mean of 15.6.", "The mean plasma frequency is 3.43 eV for the majority spin and 2.12 eV for the minority spin, which add in squares. In these sums the two spins have 0.28 and 0.28 states per eV and atom, with root-mean-square velocities of 5.52 and 3.41 × 10⁵ m/s. With one relaxation time, the current's spin polarisation is 45%, in favour of the majority spin."]}, "run_times": {"this_property": ["r²SCAN single point with band energies, 5 runs (6 atoms, 800 k-points, spin-polarised): from 16 s (bands at 125 k-points) to 22 s (bands at 797 k-points) on 16 vCPUs (AMD EPYC), summing to 90 s.", "BoltzTraP2, band interpolation and Boltzmann transport, 3 runs (6 atoms, 12 bands): from 12 s (125 irreducible k-points) to 17 s (797 irreducible k-points) on 4 vCPUs (AMD EPYC), summing to 41 s.", "Together these used 27 vCPU-minutes."]}}